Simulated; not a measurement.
{"material": "amorphous SiO₂/largely crystalline HfO₂ with an oxide layer of 75% Ge and 25% Be", "family": "dipole layers between amorphous silica and largely crystalline hafnia", "design": {"dopant": "Ge", "codopant": "Be", "share": 25}, "added_cations_1e14_per_cm2": {"Be": 1.81, "Ge": 5.44}, "method": "Learned potentials made this structure. NEP89 quenched the two films, and PET-MAD relaxed them, and then, with every mass set to 25 u, melted the middle of the stack at 5000 K, held it at 3200 K for 4.5 ps, cooled it to 1400 K in 9 ps and then to 100 K, and relaxed it. r²SCAN at 500 eV (PAW, Γ point, dipole correction) then relaxed it for up to 12 steps, towards 0.12 eV/Å. Atoms tagged 0 stayed where the potentials put them, and those tagged 2 moved as one body. The undoped stacks' and crystalline oxides' values were calculated beforehand in the DFT code, with the same PAW files. A threshold shift is the vacuum step of a blank, which is the same stack with a layer of HfO₂, less this stack's.", "check_against_measurements": "This method missed its check: for six elements, differences between mean shifts were 0.32 V off, where 0.25 was allowed and predicting no change gives 0.44. That supports a large change's direction, and not its size. The other quantities are unchecked. No measured shift was compared for Be. No measured shift was compared for Ge.", "limits": "There is no silicon channel, gate metal or fixed charge, and the layer was put at the interface by hand. The potentials have no explicit long-range electrostatics. PET-MAD's energies favour large dipoles more than r²SCAN's do, so it probably exaggerates differences between layers. The slab's free faces can set its gap. The melt's height is fixed by an assumed volume for each oxide, which the added thickness mostly repeats.", "note": "This is one small glass. Its step scatters from glass to glass by 0.6 to 1.2 V, depending on the layer, so only the mean of many is a prediction. A state's shares are as the DFT code divides it among the atoms, and another division would give other shares.", "zero_of_the_shifts": "The blank only adds HfO₂ to HfO₂, which should shift nothing, yet its vacuum step lies 0.26 ± 0.05 V from that of the stack with no layer, for an unknown cause. So the zero of these shifts is unsure by about that much, and those from the blank were mostly more negative than the measured ones. This layer's mean shift is negative from the blank and positive from the stack with no layer, so the calculation doesn't show which way it moves a threshold.", "threshold_shift_of_all_cells_V": {"mean": -0.013, "standard_error": 0.083, "cells": 125, "mean_from_the_stack_with_no_layer": 0.26}, "r2SCAN": {"vacuum_step_hafnia_less_silica_eV": -2.443, "slab_gap_eV": 3.578, "highest_filled_state_shares": {"Si": 0.03, "O": 0.95, "Hf": 0.0, "Ge": 0.01, "Be": 0.02}, "lowest_empty_state_shares": {"Si": 0.0, "O": 0.45, "Hf": 0.42, "Ge": 0.13, "Be": 0.0}, "threshold_shift_V": 0.468, "largest_force_left_eV_per_angstrom": 0.099, "dopants": {"Be": {"effective_coordination_number": 3.17, "oxygen_bond_angstrom": 1.574, "share_of_its_oxygens_on_Si": 0.43, "share_of_its_oxygens_on_Hf": 0.43}, "Ge": {"effective_coordination_number": 4.08, "oxygen_bond_angstrom": 1.774, "share_of_its_oxygens_on_Si": 0.33, "share_of_its_oxygens_on_Hf": 0.62}}, "Si_O_Si_bridges": 41, "oxygens_on_one_Si": 14, "O_O_bonds": 0}, "structure_from_the_learned_potentials": {"cell_angstrom": [10.5, 10.5, 29.0], "elements": "Si Si O O O Si O Si Si O O Si O O Si O O O O O O Si O O Si Si Si Si O O O Si O O O O Si O Si O O O O O Si O O O Si O O Si O Si O O Si O O O Si O Si O O O O O Si O Si O O O O Hf O Hf O Hf O O Hf O Hf Hf O O Hf O O O Hf O Hf O Hf O O O Hf O Hf O Hf Hf O Hf O O O O O O O O O O O O Hf O O O O Hf Hf O O Hf O O O Hf Hf Hf O Hf O O Hf O O O Ge Ge Ge O O O O O Be O O O O Be O Ge Ge O O O Ge O", "tags": "0110110001000111101101101011110110011101111111001001001110100000110001002121111122221222211212122111112211122121112121212212121212222122211122111111111111111111111111", "positions_angstrom": [[5.265, 9.789, 6.373], [7.462, 5.845, 9.439], [5.708, 2.368, 16.283], [4.364, 3.748, 6.778], [8.548, 5.218, 10.478], [1.204, 4.604, 12.817], [2.082, 4.79, 7.429], [4.171, 7.804, 8.387], [0.012, 1.104, 7.1], [3.08, 9.768, 12.191], [4.382, 6.175, 8.106], [0.307, 8.926, 6.109], [2.952, 1.602, 7.583], [8.105, 9.58, 13.934], [10.233, 7.906, 11.449], [7.008, 2.082, 13.599], [8.029, 4.407, 12.94], [5.263, 8.869, 7.751], [9.75, 2.813, 10.962], [10.159, 9.292, 12.254], [6.665, 4.502, 8.899], [5.914, 7.484, 11.772], [1.78, 2.928, 9.328], [0.81, 10.486, 6.212], [9.526, 10.103, 13.502], [8.231, 9.89, 6.346], [4.329, 7.04, 15.509], [8.199, 6.022, 13.187], [4.159, 8.291, 14.503], [1.218, 1.137, 11.752], [0.596, 0.721, 8.598], [6.813, 3.354, 12.638], [0.583, 3.161, 13.236], [3.448, 6.298, 5.737], [4.139, 8.991, 5.447], [1.371, 7.61, 11.32], [2.771, 0.744, 11.591], [6.751, 2.918, 11.053], [2.056, 1.378, 8.916], [4.312, 7.093, 12.011], [9.524, 8.053, 9.965], [8.375, 1.481, 15.994], [6.496, 6.896, 10.289], [5.323, 3.924, 12.98], [9.91, 4.351, 10.444], [3.691, 1.973, 12.128], [1.498, 8.148, 5.318], [10.365, 4.466, 8.905], [10.485, 2.063, 12.211], [6.758, 9.815, 5.687], [2.825, 8.132, 7.528], [5.81, 3.45, 9.815], [8.307, 6.558, 8.198], [2.994, 7.885, 5.92], [3.824, 8.3, 9.853], [2.944, 0.586, 9.979], [4.023, 3.588, 12.065], [8.932, 0.849, 6.737], [9.363, 6.861, 12.416], [9.318, 9.075, 5.419], [3.603, 5.219, 6.998], [0.397, 2.699, 6.99], [4.455, 2.186, 7.385], [5.073, 0.924, 6.548], [4.459, 4.014, 10.545], [0.538, 5.012, 11.393], [5.297, 2.321, 8.784], [10.45, 8.149, 7.527], [1.056, 3.74, 8.098], [2.796, 4.468, 12.608], [9.045, 8.014, 8.356], [8.076, 9.159, 7.778], [2.096, 5.671, 23.623], [4.608, 10.182, 17.743], [9.092, 5.671, 23.619], [5.955, 8.538, 18.328], [8.433, 6.071, 14.862], [3.823, 5.828, 19.547], [5.494, 6.939, 19.459], [7.442, 0.806, 19.551], [9.085, 2.861, 23.679], [2.091, 0.42, 23.629], [0.343, 1.712, 23.257], [0.347, 0.459, 21.673], [9.287, 2.514, 17.422], [9.099, 9.55, 22.159], [9.097, 0.422, 23.63], [0.342, 3.185, 21.87], [3.844, 6.96, 23.255], [10.272, 7.422, 16.563], [6.936, 5.083, 17.525], [5.594, 8.11, 23.682], [7.23, 5.649, 19.548], [5.59, 0.42, 23.615], [1.5, 7.887, 17.82], [7.352, 0.453, 21.673], [2.095, 4.298, 22.151], [9.015, 4.668, 19.961], [2.19, 4.663, 20.109], [5.522, 1.759, 19.504], [5.489, 3.239, 18.04], [5.611, 9.757, 20.026], [9.09, 4.296, 22.153], [7.33, 5.707, 21.673], [0.396, 5.258, 19.465], [3.95, 0.506, 19.441], [0.766, 1.47, 16.787], [5.587, 4.3, 22.155], [2.096, 2.862, 23.68], [7.392, 7.757, 16.798], [2.094, 8.113, 23.681], [2.856, 7.509, 19.178], [1.959, 10.347, 19.88], [4.039, 4.76, 17.813], [7.349, 8.431, 21.87], [9.529, 1.392, 19.235], [5.589, 5.668, 23.633], [9.16, 9.637, 20.096], [3.832, 0.451, 21.668], [2.206, 9.29, 16.502], [5.595, 9.542, 22.152], [5.587, 2.861, 23.68], [7.806, 7.492, 19.265], [3.845, 8.427, 21.862], [7.517, 9.947, 18.106], [3.839, 1.711, 23.249], [0.284, 5.589, 15.869], [3.841, 3.175, 21.854], [5.585, 4.432, 19.948], [7.343, 6.96, 23.257], [0.347, 8.431, 21.86], [0.349, 5.708, 21.668], [7.337, 3.181, 21.86], [9.046, 8.385, 18.034], [0.347, 6.964, 23.251], [2.096, 9.548, 22.153], [3.848, 5.704, 21.671], [4.186, 9.862, 15.72], [5.919, 10.483, 14.804], [4.705, 7.925, 16.856], [7.34, 1.714, 23.251], [9.099, 8.11, 23.682], [0.575, 3.332, 18.505], [3.32, 2.142, 18.235], [3.05, 8.174, 11.415], [1.349, 0.146, 15.705], [0.164, 0.071, 19.673], [7.523, 2.584, 18.427], [6.148, 9.021, 12.162], [2.856, 0.722, 15.045], [6.757, 6.629, 12.868], [0.798, 5.616, 13.99], [6.678, 9.634, 13.458], [9.526, 4.272, 16.562], [10.453, 7.209, 19.117], [9.456, 1.144, 13.008], [0.051, 10.021, 14.79], [2.849, 5.12, 16.802], [1.444, 5.763, 17.673], [7.125, 6.17, 16.091], [6.813, 1.49, 15.216], [2.048, 3.905, 16.16], [5.582, 6.02, 15.283], [0.209, 9.614, 18.103], [1.869, 2.764, 17.451], [2.931, 6.322, 15.816]]}, "structure_after_r2SCAN": {"cell_angstrom": [10.5, 10.5, 29.0], "elements": "Si Si O O O Si O Si Si O O Si O O Si O O O O O O Si O O Si Si Si Si O O O Si O O O O Si O Si O O O O O Si O O O Si O O Si O Si O O Si O O O Si O Si O O O O O Si O Si O O O O Hf O Hf O Hf O O Hf O Hf Hf O O Hf O O O Hf O Hf O Hf O O O Hf O Hf O Hf Hf O Hf O O O O O O O O O O O O Hf O O O O Hf Hf O O Hf O O O Hf Hf Hf O Hf O O Hf O O O Ge Ge Ge O O O O O Be O O O O Be O Ge Ge O O O Ge O", "tags": "0110110001000111101101101011110110011101111111001001001110100000110001002121111122221222211212122111112211122121112121212212121212222122211122111111111111111111111111", "positions_angstrom": [[5.265, 9.789, 6.373], [7.474, 5.833, 9.421], [5.757, 2.281, 16.164], [4.364, 3.748, 6.778], [8.552, 5.202, 10.47], [1.229, 4.556, 12.777], [2.082, 4.79, 7.429], [4.171, 7.804, 8.387], [0.012, 1.104, 7.1], [3.065, 9.729, 12.175], [4.382, 6.175, 8.106], [0.307, 8.926, 6.109], [2.952, 1.602, 7.583], [8.156, 9.494, 13.86], [10.272, 7.859, 11.408], [7.06, 2.005, 13.5], [8.051, 4.355, 12.884], [5.263, 8.869, 7.751], [9.75, 2.781, 10.948], [10.216, 9.26, 12.181], [6.665, 4.502, 8.899], [5.922, 7.447, 11.73], [1.783, 2.926, 9.329], [0.81, 10.486, 6.212], [9.569, 10.037, 13.431], [8.231, 9.89, 6.346], [4.337, 6.985, 15.401], [8.223, 5.972, 13.108], [4.166, 8.236, 14.398], [1.257, 1.148, 11.752], [0.596, 0.721, 8.598], [6.839, 3.303, 12.584], [0.553, 3.147, 13.233], [3.448, 6.298, 5.737], [4.139, 8.991, 5.447], [1.403, 7.546, 11.296], [2.796, 0.712, 11.571], [6.771, 2.891, 11.006], [2.056, 1.378, 8.916], [4.327, 7.044, 11.977], [9.532, 8.028, 9.952], [8.434, 1.429, 15.884], [6.504, 6.879, 10.257], [5.358, 3.861, 12.972], [9.908, 4.319, 10.431], [3.75, 1.918, 12.103], [1.498, 8.148, 5.318], [10.365, 4.466, 8.905], [10.494, 2.036, 12.193], [6.758, 9.815, 5.687], [2.825, 8.132, 7.528], [5.817, 3.446, 9.797], [8.307, 6.558, 8.198], [2.994, 7.885, 5.92], [3.84, 8.307, 9.852], [2.949, 0.57, 9.963], [4.056, 3.532, 12.054], [8.932, 0.849, 6.737], [9.402, 6.821, 12.384], [9.318, 9.075, 5.419], [3.603, 5.219, 6.998], [0.397, 2.699, 6.99], [4.455, 2.186, 7.385], [5.073, 0.924, 6.548], [4.479, 4.009, 10.548], [0.559, 4.964, 11.362], [5.297, 2.321, 8.784], [10.45, 8.149, 7.527], [1.056, 3.74, 8.098], [2.815, 4.387, 12.593], [9.045, 8.014, 8.356], [8.076, 9.159, 7.778], [2.138, 5.569, 23.483], [4.668, 10.108, 17.621], [9.134, 5.569, 23.48], [6.0, 8.449, 18.206], [8.455, 5.983, 14.785], [3.866, 5.733, 19.412], [5.54, 6.848, 19.338], [7.47, 0.715, 19.415], [9.127, 2.759, 23.539], [2.133, 0.318, 23.489], [0.385, 1.61, 23.117], [0.389, 0.357, 21.534], [9.327, 2.451, 17.328], [9.141, 9.448, 22.02], [9.139, 0.32, 23.491], [0.384, 3.083, 21.731], [3.886, 6.859, 23.116], [10.322, 7.356, 16.443], [6.933, 4.987, 17.4], [5.636, 8.008, 23.543], [7.273, 5.558, 19.416], [5.632, 0.318, 23.476], [1.562, 7.803, 17.681], [7.394, 0.351, 21.533], [2.137, 4.196, 22.012], [9.054, 4.575, 19.827], [2.226, 4.586, 19.977], [5.558, 1.677, 19.371], [5.528, 3.157, 17.906], [5.657, 9.676, 19.896], [9.132, 4.194, 22.014], [7.372, 5.605, 21.534], [0.431, 5.166, 19.32], [3.994, 0.43, 19.299], [0.798, 1.395, 16.655], [5.629, 4.198, 22.016], [2.138, 2.761, 23.54], [7.412, 7.66, 16.68], [2.136, 8.011, 23.542], [2.905, 7.418, 19.049], [1.998, 10.254, 19.746], [4.058, 4.673, 17.679], [7.391, 8.329, 21.731], [9.564, 1.303, 19.122], [5.631, 5.566, 23.494], [9.209, 9.531, 19.957], [3.874, 0.349, 21.528], [2.26, 9.241, 16.399], [5.637, 9.44, 22.012], [5.629, 2.759, 23.54], [7.847, 7.39, 19.118], [3.887, 8.325, 21.723], [7.556, 9.868, 17.974], [3.881, 1.609, 23.11], [0.291, 5.516, 15.772], [3.883, 3.073, 21.715], [5.626, 4.344, 19.818], [7.385, 6.858, 23.118], [0.389, 8.329, 21.721], [0.391, 5.606, 21.529], [7.379, 3.079, 21.721], [9.094, 8.297, 17.898], [0.389, 6.862, 23.112], [2.138, 9.447, 22.014], [3.89, 5.602, 21.532], [4.232, 9.811, 15.598], [5.978, 10.408, 14.709], [4.743, 7.87, 16.733], [7.382, 1.612, 23.112], [9.141, 8.009, 23.543], [0.635, 3.225, 18.399], [3.351, 2.044, 18.088], [3.067, 8.136, 11.4], [1.397, 0.077, 15.588], [0.204, -0.021, 19.527], [7.559, 2.503, 18.312], [6.151, 8.981, 12.118], [2.898, 0.671, 14.93], [6.78, 6.585, 12.816], [0.85, 5.607, 13.917], [6.73, 9.572, 13.391], [9.536, 4.252, 16.568], [10.499, 7.127, 18.98], [9.484, 1.086, 12.974], [0.102, 9.92, 14.706], [2.861, 5.047, 16.684], [1.474, 5.672, 17.559], [7.121, 6.08, 15.975], [6.876, 1.412, 15.111], [2.059, 3.844, 16.025], [5.569, 5.942, 15.182], [0.252, 9.535, 17.96], [1.905, 2.682, 17.306], [2.928, 6.309, 15.763]]}, "run_times": ["melt and quench of 2 cells with the learned potential PET-MAD, 64 runs (166 atoms): 2,776 to 7,722 s each on 4 vCPUs (AMD EPYC, Intel Xeon).", "r²SCAN relaxation, 128 runs (166 atoms): 108 to 814 s each on 16 vCPUs (AMD EPYC, Intel Xeon).", "HSE06 single point, 4 runs (166 atoms): 473 to 689 s each on 16 vCPUs (AMD EPYC)."]}